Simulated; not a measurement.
{"formula": "CaCl2", "space_group": "Pnnm", "property": "relaxed structure and ground state", "method": {"name": "LDA", "program": "dft", "in_general": "The crystal is relaxed with density functional theory in a plane-wave PAW code, using LDA, the local density approximation, with spin. DFT starts from a learned potential's guess (PET-MAD or PET-OMat) where that lies near the starting structure, and from the starting structure too where the guess goes far. A few collinear magnetic orders are tried wherever a moment survives, and the relaxation keeps the starting symmetry unless such an order lowers it. All this is at 0 K, for perfectly ordered crystals, without zero-point energy, spin–orbit coupling, a Hubbard U or long-range dispersion forces.", "caveats": ["Its PAW files were made for PBE, and in tests two programs' LDA formation energies typically differed by 0.01 eV per atom, and by 0.02 in oxides."]}, "structure": {"cell": {"a": 6.025, "b": 6.306, "c": 4.047}, "sites": [["Ca", "2a", 0, 0, 0], ["Cl", "4g", 0.2579, 0.346, 0]], "relaxed_in": "LDA", "starting_structure": "a measured one from the Crystallography Open Database", "before_relaxation": {"space_group": "Pnnm", "cell": {"a": 6.24, "b": 6.43, "c": 4.2}, "sites": [["Ca", "2a", 0, 0, 0], ["Cl", "4g", 0.275, 0.325, 0]]}}, "values": {"volume_Å3_per_atom": 25.63, "density_g_per_cm3": 2.4, "formation_energy_eV_per_atom": -2.629, "band_gap_eV": 5.18, "least_direct_gap_eV": 5.18, "magnetic_order": "none"}, "measured": ["Measured at an unlisted temperature: a = 6.240 Å, b = 6.430 Å and c = 4.200 Å (Zeitschrift für Kristallographie 90, 374, 1935; COD 1011280). Cells that old were often given in kX units, and so may be 0.2% too short. The relaxed volume is 8.8% smaller. In the measured cell, the relaxed fractional coordinates put every atom within 0.18 Å of its measured place."], "notes_on_the_results": {"notes": ["Relaxed CaCl₂: space group Pnnm, 6 atoms in the primitive cell, 25.63 Å³ per atom, 2.40 g/cm³", "Neighbours: Ca has 6 Cl at 2.68 Å [CaCl₆ octahedron, angles 82 to 98°]. Cl has 3 Ca at 2.68 Å.", "Formation energy: −2.629 eV per atom, from fcc Ca (space group Fm-3m) and Cl₂ molecules.", "Magnetism: no moments survive from a start with parallel spins.", "Band gap (LDA): 5.18 eV, direct, at Γ."]}, "run_times": {"this_calculation": ["LDA single point, 2 runs (6 atoms): 5 s (54 k-points, spin-polarised) and 7 s (240 k-points) on 4 vCPUs (Intel Xeon).", "LDA relaxation (6 atoms, 54 k-points, 6 steps): 6 s on 4 vCPUs (Intel Xeon).", "LDA single point with band energies, 2 runs (6 atoms, 60 k-points): 4 s (bands at 4 k-points) and 8 s (bands at 102 k-points) on 4 vCPUs (Intel Xeon).", "Together these used 2.0 vCPU-minutes."]}}